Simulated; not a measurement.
{"formula": "TaWB3", "space_group": "Cmcm", "property": "relaxed structure and formation energy", "method": {"name": "r²SCAN", "program": "our DFT code", "known_error": "On alloys and other crystals with few anions or none in our tests, it missed measured formation enthalpies by 0.05 eV per atom and volumes by 1.5% on average. Its competing phases and elements may have used any of our builds. Put on one zero, their energies agreed within 0.13 meV per atom in nine of ten, but about one magnetic run in fifty ended in another state."}, "notes": ["A learned potential took the relaxation's first steps, and DFT finished it. No distortion of lower symmetry was looked for, except any that an order of spins or orbitals brings, so the crystal may be unstable against one.", "The values with spin–orbit coupling rest on a further run, with no atom moved. All the others leave it out. In our tests on six compounds, our DFT code and VASP differed by 0.01 eV per atom on average in the coupling's effect on the formation energy.", "The hull is built from a list of measured and predicted phases of these elements, in the same method. Most of those were relaxed by a learned potential and then loosely by DFT, which in a few left the potential's cell as it was.", "In our tests the cohesive energies of 22 transition metals missed by 0.4 eV per atom on average, and a compound carries its elements' errors in proportion.", "The states at the Fermi level are averaged over about 0.1 eV.", "A label such as B1 counts that element's sites, in the structure's order.", "The formation energy is relative to bcc Ta, bcc W and α-rhombohedral B.", "Our list of phases has no other structure of this formula, so none was compared."], "structure": {"cell": {"a": 3.237, "b": 19.171, "c": 3.096}, "sites": [["Ta", "4c", 0, 0.0709, 0.25], ["W", "4c", 0, 0.7984, 0.25], ["B", "4c", 0, 0.3823, 0.25], ["B", "4c", 0, 0.4768, 0.25], ["B", "4c", 0, 0.6701, 0.25]], "relaxed_in": "r²SCAN", "before_relaxation": {"source": "a guess, made by putting other elements into a structure that a learned potential had relaxed, and scaling its cell", "space_group": "Cmcm", "cell": {"a": 3.272, "b": 19.259, "c": 3.104}, "sites": [["Ta", "4c", 0, 0.0712, 0.25], ["W", "4c", 0, 0.7966, 0.25], ["B", "4c", 0, 0.3817, 0.25], ["B", "4c", 0, 0.4764, 0.25], ["B", "4c", 0, 0.6693, 0.25]]}}, "values": {"formation_energy_eV_per_atom": -0.571, "energy_above_hull_meV_per_atom": 30, "cohesive_energy_eV_per_atom": 7.47, "band_gap_eV": 0.0, "states_at_fermi_level_per_eV_per_atom": 0.27, "unenhanced_sommerfeld_coefficient_mJ_per_K2_per_mol_of_atoms": 0.63, "density_g_per_cm3": 13.73, "volume_Å3_per_atom": 9.61, "magnetic_order": "none", "formation_energy_with_spin_orbit_eV_per_atom": -0.557, "band_gap_with_spin_orbit_eV": 0.0, "states_at_fermi_level_with_spin_orbit_per_eV_per_atom": 0.28, "dimensions_of_bonding": 3, "is_polar": false, "nearest_neighbours_Å": {"B–B": 1.79, "W–B": 2.28, "Ta–B": 2.41}, "neighbours": {"Ta": "12 B (4 at 2.41, 6 at 2.42 and 2 at 2.50 Å), 2 W at 2.95 Å and 6 Ta (2 at 3.10, 2 at 3.13 and 2 at 3.24 Å)", "W": "7 B (2 at 2.28, 4 at 2.32 and 1 at 2.46 Å), 8 W (4 at 2.91, 2 at 3.10 and 2 at 3.24 Å) and 2 Ta at 2.95 Å", "B1": "3 B (1 at 1.81 and 2 at 1.85 Å), 2 W at 2.28 Å and 4 Ta at 2.41 Å", "B2": "3 B (2 at 1.79 and 1 at 1.81 Å) and 6 Ta at 2.42 Å", "B3": "2 B at 1.85 Å (114° apart), 5 W (4 at 2.32 and 1 at 2.46 Å) and 2 Ta at 2.50 Å"}, "lowest_mixture_of_other_formulas": [{"formula": "Ta5B12", "space_group": "R-3m", "share_of_atoms": 0.486, "formation_energy_eV_per_atom": -0.711, "structure_is_from": "our own calculations"}, {"formula": "WB", "space_group": "I4_1/amd", "share_of_atoms": 0.286, "formation_energy_eV_per_atom": -0.379, "structure_is_from": "the Materials Project"}, {"formula": "TaWB2", "space_group": "Amm2", "share_of_atoms": 0.229, "formation_energy_eV_per_atom": -0.642, "structure_is_by_analogy": true}], "energy_above_that_mixture_meV_per_atom": 30}, "notes_on_the_results": {"notes": ["No lower state came from starting with parallel or opposed spins."]}, "run_times": {"relaxation_and_ground_state": ["The learned potential PET-MAD, first guess at the structure, which DFT may not use (10 atoms): 14 s on 4 vCPUs (AMD EPYC).", "Our DFT code, r²SCAN single point, 9 runs (10 atoms): from 8 s (96 k-points, spin-polarised) to 18 s (336 k-points, spin-polarised, light settings) on 4 vCPUs (AMD EPYC), summing to 1.9 min.", "Our DFT code, r²SCAN single point, 4 runs (20 atoms, spin-polarised, light settings): from 7 s (168 k-points) to 22 s (240 k-points) on 16 vCPUs, summing to 51 s.", "Our DFT code, r²SCAN relaxation, 2 runs (10 atoms): 10 s (384 k-points, 6 steps) and 11 s (900 k-points, 5 steps) on 16 vCPUs (AMD EPYC).", "Our DFT code, r²SCAN single point with band energies (10 atoms, 528 k-points, bands at 387 k-points): 8 s on 16 vCPUs (AMD EPYC).", "Our DFT code, r²SCAN single point with density of states (10 atoms, 196 k-points, 1,568-point k-mesh for the density of states): 10 s on 16 vCPUs (AMD EPYC).", "Our DFT code, r²SCAN+SOC single point with density of states (10 atoms, 196 k-points, 1,568-point k-mesh for the density of states): 14 s on 16 vCPUs (AMD EPYC).", "Together these used 36 vCPU-minutes."]}}